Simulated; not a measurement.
{"formula": "NaAgBrCl", "space_group": "P-6m2", "property": "spin–orbit splittings at the band edges", "method": {"name": "r²SCAN with spin–orbit coupling", "program": "dft", "known_error": "In our tests on 11 semiconductors with no atom heavier than tellurium, r²SCAN's split-off energies were typically 5% under the measured ones (in Carrier and Wei, arXiv:cond-mat/0403409), while its gaps are usually too narrow, and its spin splittings have had only one test against measurement (Sakano et al., arXiv:1205.3005)."}, "notes": ["The bands, and so the gap, were made self-consistent with spin–orbit coupling, with no atom moved.", "The remaining notes are on the crystal's structure and ground state.", "r²SCAN+rVV10 puts Cu's and Ag's filled d levels too high, so such a compound's gap is typically 1 to 2 eV too narrow, and can close."], "values": {"r²SCAN_gap_without_the_coupling_eV": 2.18, "r²SCAN_gap_with_the_coupling_eV": 2.13, "valence_top_at": "H", "conduction_bottom_at": "Γ", "valence_spin_splitting_meV": 73, "conduction_spin_splitting_meV": 0, "conduction_spin_splitting_coefficient_α_eV_Å": "under 0.05"}, "structure": {"cell": {"a": 4.666, "c": 5.805}, "sites": [["Na", "1a", 0, 0, 0], ["Ag", "1d", "1/3", "2/3", 0.5], ["Br", "1b", 0, 0, 0.5], ["Cl", "1c", "1/3", "2/3", 0]], "relaxed_in": "r²SCAN+rVV10", "starting_structure": "a calculated one, made by putting other elements into a structure from the Materials Project or the Crystallography Open Database and relaxing it with the learned potential PET-OMat"}, "ground_state": {"method": "r²SCAN+rVV10", "program": "dft", "energy_above_hull_meV_per_atom": 98, "magnetic_order": "none"}, "notes_on_the_results": {"notes": ["Without the coupling, neither edge is a threefold level that lies clear of the other bands, so no split-off energy is given.", "Spins at the valence edge: the band's two branches lie 73 meV apart, with their spins along [0 0 1]. The edge is a valley away from the k-points at which time reversal makes them meet, so it has no linear coefficient.", "Spins at the conduction edge: the band's two branches lie within 1 meV of each other. Near Γ they have no splitting that is linear in k, or one with a coefficient under 0.05 eV Å.", "The remaining notes are on the crystal's structure and ground state.", "The crystal's relaxation began in space group P3m1 with 4 atoms in the primitive cell, and ended within 0.03 Å of the higher symmetry of space group P-6m2."]}, "run_times": {"this_property": ["r²SCAN single point, 2 runs (4 atoms): 6 s (100 k-points) and 14 s (448 k-points) on 4 vCPUs (Intel Xeon).", "r²SCAN single point with band energies, 3 runs (4 atoms, 100 k-points): from 9 s (bands at 17 k-points) to 13 s (bands at 85 k-points) on 4 vCPUs (Intel Xeon), summing to 31 s.", "r²SCAN+SOC single point with band energies (4 atoms, 100 k-points, with a search for the band edges over many further k-points): 11 s on 16 vCPUs (Intel Xeon).", "Together these used 6.3 vCPU-minutes."]}}